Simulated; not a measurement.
{"formula": "Sc4Pd9Al24", "space_group": "P-1", "property": "electric field gradients and quadrupole couplings", "method": {"name": "r²SCAN", "program": "our DFT code", "known_error": "In our tests on 74 crystals, 83 quadrupole couplings of various elements lay typically 10% from the measured ones, and within 25% four times in five, though small ones can be far off."}, "notes": ["The gradients are for atoms at rest. Vzz is the tensor's principal value of largest size. A coupling is the size of eQVzz/h, for the isotope's tabulated quadrupole moment Q (Stone, IAEA, INDC(NDS)-0833, 2021). A site's number counts its element's sites in the structure's order."], "caution": "Some of these results are doubtful; see the notes after them.", "structure": {"cell": {"a": 7.427, "b": 7.43, "c": 12.942, "alpha": 79.04, "beta": 84.49, "gamma": 60.11}, "sites": [["Sc", "2i", 0.0011, 0.7322, 0.8096], ["Sc", "2i", 0.3316, 0.0619, 0.8096], ["Pd", "1a", 0, 0, 0], ["Pd", "2i", 0.0081, 0.1121, 0.6392], ["Pd", "2i", 0.3247, 0.4538, 0.6386], ["Pd", "2i", 0.3283, 0.3283, 1.0001], ["Pd", "2i", 0.3334, 0.2045, 0.3608], ["Al", "2i", -0.0003, 0.813, 0.5612], ["Al", "2i", 0.0038, 0.3529, 0.942], ["Al", "2i", 0.004, 0.5585, 0.3216], ["Al", "2i", 0.1265, 0.8124, 0.1842], ["Al", "2i", 0.3297, 0.6862, 0.9518], ["Al", "2i", 0.333, 0.5213, 0.4367], ["Al", "2i", 0.3332, 0.1463, 0.5612], ["Al", "2i", 0.3349, 0.8877, 0.322], ["Al", "2i", 0.3337, 0.9845, 0.0578], ["Al", "2i", 0.3366, 0.3932, 0.183], ["Al", "2i", 0.337, 0.7702, 0.6767], ["Al", "2i", 0.4531, 0.3973, 0.817]], "relaxed_in": "r²SCAN", "starting_structure": "a guess, made by putting other elements into another crystal's structure, and relaxing or resizing it with learned potentials"}, "values": {"sites": {"Sc1": {"Vzz_1e21_V_per_m2": 0.59, "asymmetry": 0.04, "isotope": "45Sc", "quadrupole_coupling_size_MHz": 3.15, "highest_NQR_line_MHz": 0.674}, "Sc2": {"Vzz_1e21_V_per_m2": 0.58, "asymmetry": 0.03, "isotope": "45Sc", "quadrupole_coupling_size_MHz": 3.08, "highest_NQR_line_MHz": 0.659}, "Pd1": {"Vzz_1e21_V_per_m2": -1.99, "asymmetry": 0.38, "isotope": "105Pd", "quadrupole_coupling_size_MHz": 31.7, "highest_NQR_line_MHz": 9.26}, "Pd2": {"Vzz_1e21_V_per_m2": -1.0, "asymmetry": 0.14, "isotope": "105Pd", "quadrupole_coupling_size_MHz": 16.0, "highest_NQR_line_MHz": 4.79}, "Pd3": {"Vzz_1e21_V_per_m2": -1.57, "asymmetry": 0.19, "isotope": "105Pd", "quadrupole_coupling_size_MHz": 25.0, "highest_NQR_line_MHz": 7.44}, "Pd4": {"Vzz_1e21_V_per_m2": -1.03, "asymmetry": 0.85, "isotope": "105Pd", "quadrupole_coupling_size_MHz": 16.4, "highest_NQR_line_MHz": 4.46}, "Pd5": {"Vzz_1e21_V_per_m2": -0.85, "asymmetry": 0.53, "isotope": "105Pd", "quadrupole_coupling_size_MHz": 13.6, "highest_NQR_line_MHz": 3.88}, "Al1": {"Vzz_1e21_V_per_m2": -1.12, "asymmetry": 0.12, "Vzz_axis": "towards a neighbouring Pd", "isotope": "27Al", "quadrupole_coupling_size_MHz": 3.96, "highest_NQR_line_MHz": 1.18}, "Al2": {"Vzz_1e21_V_per_m2": 1.44, "asymmetry": 0.01, "Vzz_axis": "at 77° to its shortest bond (to Pd)", "isotope": "27Al", "quadrupole_coupling_size_MHz": 5.12, "highest_NQR_line_MHz": 1.54}, "Al3": {"Vzz_1e21_V_per_m2": 3.5, "asymmetry": 0.06, "Vzz_axis": "at 76° to its shortest bond (to Pd)", "isotope": "27Al", "quadrupole_coupling_size_MHz": 12.4, "highest_NQR_line_MHz": 3.72}, "Al4": {"Vzz_1e21_V_per_m2": -1.26, "asymmetry": 0.91, "Vzz_axis": "towards a neighbouring Pd", "isotope": "27Al", "quadrupole_coupling_size_MHz": 4.46, "highest_NQR_line_MHz": 1.2}, "Al5": {"Vzz_1e21_V_per_m2": 2.7, "asymmetry": 0.05, "Vzz_axis": "at 78° to its shortest bond (to Pd)", "isotope": "27Al", "quadrupole_coupling_size_MHz": 9.57, "highest_NQR_line_MHz": 2.87}, "Al6": {"Vzz_1e21_V_per_m2": -0.58, "asymmetry": 0.28, "Vzz_axis": "at 15° to its shortest bond (to Pd)", "isotope": "27Al", "quadrupole_coupling_size_MHz": 2.06, "highest_NQR_line_MHz": 0.607}, "Al7": {"Vzz_1e21_V_per_m2": -1.12, "asymmetry": 0.05, "Vzz_axis": "along c (towards a neighbouring Pd)", "isotope": "27Al", "quadrupole_coupling_size_MHz": 3.98, "highest_NQR_line_MHz": 1.19}, "Al8": {"Vzz_1e21_V_per_m2": 3.53, "asymmetry": 0.06, "Vzz_axis": "at 76° to its shortest bond (to Pd)", "isotope": "27Al", "quadrupole_coupling_size_MHz": 12.5, "highest_NQR_line_MHz": 3.75}, "Al9": {"Vzz_1e21_V_per_m2": 1.46, "asymmetry": 0.02, "Vzz_axis": "at 77° to its shortest bond (to Pd)", "isotope": "27Al", "quadrupole_coupling_size_MHz": 5.17, "highest_NQR_line_MHz": 1.55}, "Al10": {"Vzz_1e21_V_per_m2": -1.28, "asymmetry": 1.0, "isotope": "27Al", "quadrupole_coupling_size_MHz": 4.53, "highest_NQR_line_MHz": 1.2}, "Al11": {"Vzz_1e21_V_per_m2": 3.49, "asymmetry": 0.06, "Vzz_axis": "at 75° to its shortest bond (to Pd)", "isotope": "27Al", "quadrupole_coupling_size_MHz": 12.4, "highest_NQR_line_MHz": 3.71}, "Al12": {"Vzz_1e21_V_per_m2": -1.32, "asymmetry": 0.89, "Vzz_axis": "towards a neighbouring Pd", "isotope": "27Al", "quadrupole_coupling_size_MHz": 4.67, "highest_NQR_line_MHz": 1.26}}}, "ground_state": {"method": "r²SCAN", "program": "our DFT code", "energy_above_hull_meV_per_atom": 0, "magnetic_order": "none"}, "notes_on_the_results": {"notes": ["By Löwdin's projections, Al11's p orbital along the axis of Vzz holds 0.61 electrons, and the two across it 0.83 each on average; Al3's p orbital along the axis of Vzz holds 0.61 electrons, and the two across it 0.83 each on average; Al8's p orbital along the axis of Vzz holds 0.61 electrons, and the two across it 0.83 each on average. These counts move charge from anions to cations, so they compare only between sites with like neighbours, and to about 0.03 electron. In our tests such counts followed large changes of a gradient, but not always those of about 10%.", "The gradient at Pd1, Pd2, Pd3, Pd4 and Pd5 is what is left of large parts that cancel. In our repeats of gradients over 0.3 × 10²¹ V/m² that passed our other checks, our DFT code's and VASP's sizes differed by over a quarter at 3 of 36 sites of Pd and 12 of 55 of Pt.", "At Sc1, Sc2, Pd1, Pd2, Pd3, Pd4 and Pd5, a coarser mesh of k-points may change the gradient by up to a quarter, or by 0.04 × 10²¹ V/m² where it is small.", "Where the asymmetry is near 1, Vzz's sign and axis say little."]}, "run_times": {"this_property": ["Our DFT code, r²SCAN single point with electric field gradients, 2 runs (37 atoms): 50 s (108 k-points) and 55 s (196 k-points) on 16 vCPUs (AMD EPYC).", "Our DFT code, r²SCAN single point (37 atoms, 168 k-points): 91 s on 16 vCPUs (AMD EPYC).", "Together these used 52 vCPU-minutes."]}}